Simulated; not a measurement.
{"formula": "BaSr5Ag6", "space_group": "Cmmm", "property": "plasma frequency and Fermi velocity", "method": {"name": "r²SCAN", "program": "The DFT code and BoltzTraP2 26.3.1", "known_error": "In our tests on 28 metals, its plasma frequencies missed the measured ones by 13% in the median and were mostly too high, most of all in the magnets Fe and FeSn, at 1.7 and 2.6 times the measured."}, "notes": ["BoltzTraP2 interpolated the bands from 4632 irreducible k-points. The sums over the Fermi surface are at 300 K, without spin–orbit coupling. The plasma frequency is Drude's, unscreened. All electrons are taken to have one mean free path λ, which isn't calculated. Correlations that make electrons heavier are left out."], "structure": {"cell": {"a": 5.575, "b": 16.707, "c": 7.814}, "sites": [["Ba", "2a", 0, 0, 0], ["Sr", "2d", 0, 0, 0.5], ["Sr", "4i", 0, 0.3326, 0], ["Sr", "4j", 0, 0.3333, 0.5], ["Ag", "4l", 0, 0.5, 0.2607], ["Ag", "8n", 0, 0.1704, 0.256]], "relaxed_in": "r²SCAN", "starting_structure": "a calculated one from the Alexandria database"}, "values": {"plasma_frequency_eV": 4.48, "rms_fermi_velocity_1e5_m_per_s": 5.47, "resistivity_times_mean_free_path_1e-16_ohm_m2": 14.2, "lowest_plasma_frequency_eV": 4.4, "highest_plasma_frequency_eV": 4.59, "resistivity_times_mean_free_path_along_best_axis_1e-16_ohm_m2": 13.9, "resistivity_times_mean_free_path_along_worst_axis_1e-16_ohm_m2": 14.5}, "ground_state": {"method": "r²SCAN", "program": "dft", "energy_above_hull_meV_per_atom": 59, "magnetic_order": "none"}, "notes_on_the_results": {"notes": ["The plasma frequency is 4.59 eV along c, 4.46 along b and 4.40 along a, with a root mean square of 4.48. On their own k-mesh, these sums have 0.78 states per eV and atom at the Fermi level.", "The resistivity times λ is 13.9 × 10⁻¹⁶ Ω m² along c, 14.4 along b and 14.5 along a, with a harmonic mean of 14.2."]}, "run_times": {"this_property": ["r²SCAN single point with band energies, 16 runs (12 atoms, 144 k-points): from 11 s (bands at 45 k-points) to 71 s (bands at 707 k-points) on 16 vCPUs (AMD EPYC), summing to 9.7 min.", "BoltzTraP2, band interpolation and Boltzmann transport, 5 runs (12 atoms, 7 bands): from 4 s (45 irreducible k-points) to 24 s (1,734 irreducible k-points) on 4 vCPUs (AMD EPYC), summing to 49 s.", "BoltzTraP2, band interpolation and Boltzmann transport (12 atoms, 7 bands, 4,632 irreducible k-points): 67 s on 32 vCPUs (AMD EPYC).", "Together these used 3.2 vCPU-hours."]}}